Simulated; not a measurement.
{"formula": "TeS2", "space_group": "P-3m1", "property": "spin–orbit splittings at the band edges", "method": {"name": "r²SCAN with spin–orbit coupling", "program": "our DFT code", "known_error": "In our tests on 11 semiconductors with no atom heavier than tellurium, r²SCAN's split-off energies were typically 5% under the measured ones (in Carrier and Wei, arXiv:cond-mat/0403409), while its gaps are usually too narrow, and its spin splittings have had only one test against measurement (Sakano et al., arXiv:1205.3005)."}, "notes": ["The bands, and so the gap, were made self-consistent with spin–orbit coupling, with no atom moved.", "The crystal has an inversion, which with time reversal keeps every level twofold, so no band's spins are split."], "caution": "Some of these results are doubtful; see the notes after them.", "structure": {"cell": {"a": 3.795, "c": 5.901}, "sites": [["Te", "1a", 0, 0, 0], ["S", "2d", "1/3", "2/3", 0.2624]], "relaxed_in": "r²SCAN+rVV10", "starting_structure": "a calculated one from the Open Quantum Materials Database"}, "values": {"r²SCAN_gap_without_the_coupling_eV": 0.39, "r²SCAN_gap_with_the_coupling_eV": 0.3, "valence_top_at": "H", "conduction_bottom_at": "A", "valence_spin_splitting_meV": 0, "valence_spin_splitting_coefficient_α_eV_Å": 0, "conduction_spin_splitting_meV": 0, "conduction_spin_splitting_coefficient_α_eV_Å": 0}, "ground_state": {"method": "r²SCAN+rVV10", "program": "our DFT code", "energy_above_hull_meV_per_atom": 85, "magnetic_order": "none"}, "repeats": [{"of": "a study of the band edges with spin–orbit coupling", "report": ["VASP calculated the crystal again in r²SCAN with spin–orbit coupling, self-consistently and with no atom moved. VASP's levels were taken at the k-points of our DFT code's edges. The bands without the coupling are our DFT code's.", "Band gap with the coupling: 0.32 eV, indirect, from H to A.", "Without the coupling, the conduction edge at A has three levels within 926 meV. With it, the second pair of levels there lies 904 meV higher than the first, and the third 1.22 eV higher. The closest fit to one threefold level has a split-off energy of 594 meV. That doesn't count as a value, since levels so far apart may be unrelated, and fit by chance.", "Without the coupling, the valence edge isn't a threefold level that lies clear of the other bands, so it gets no split-off energy.", "The crystal has an inversion, which with time reversal keeps every level twofold, so no band's spins are split."]}], "notes_on_the_results": {"notes": ["In so narrow a gap the coupling may have inverted the bands, which this calculation doesn't check.", "Without the coupling, the conduction edge at A has three levels within 926 meV. With it, the second pair of levels there lies 907 meV higher than the first, and the third 1.22 eV higher. The closest fit to one threefold level has a split-off energy of 602 meV. That doesn't count as a value, since levels so far apart may be unrelated, and fit by chance.", "Without the coupling, the valence edge isn't a threefold level that lies clear of the other bands, so it gets no split-off energy.", "The remaining notes are on the crystal's structure and ground state.", "Another structure of this formula, one built by analogy with a form of TeSe₂, in space group C2, whose strongest bonds, judged by their lengths, form chains, lies 33 meV per atom below the crystal.", "In r²SCAN+rVV10, a gap as narrow as this crystal's is often half the real one, or less."]}, "run_times": {"this_property": ["Our DFT code, r²SCAN single point, 2 runs (3 atoms): 6 s (144 k-points) and 6 s (700 k-points) on 4 vCPUs (AMD EPYC).", "Our DFT code, r²SCAN single point with band energies, 2 runs (3 atoms, 384 k-points): 5 s (bands at 45 k-points) and 7 s (bands at 192 k-points) on 4 vCPUs.", "Our DFT code, r²SCAN+SOC single point with band energies (3 atoms, 240 k-points, with a search for the band edges over many further k-points): 9 s on 4 vCPUs (AMD EPYC).", "Together these used 2.2 vCPU-minutes."]}}